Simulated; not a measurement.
{"formula": "Li2IrO3", "space_group": "C2/m", "property": "the optical frequencies, with the atoms that move in each", "method": {"name": "lattice dynamics at Γ, starting from the crystal as relaxed in rVV10", "program": "VASP 6.6.1", "run_in": "rVV10", "as_run": ["VASP calculated the vibrations at Γ from displacements in rVV10, for the relaxed crystal, in its magnetic order."], "in_general": "The harmonic frequencies at the zone centre of the primitive cell are calculated in the ground state's own method and magnetic order, for a metal or an insulator. They leave out the longitudinal shift, anharmonicity and the rest of the zone, so they can't show that a crystal is stable. Against 15 or more crystals' measurements, r²SCAN's and HSE06's highest frequency was typically 2 or 3% off, more if soft. Our DFT code gives the force constants, or VASP the forces on displaced atoms, from which our own scripts take them. The scripts impose the crystal's symmetry and the acoustic sum rule, and find the modes.", "caveats": ["The ground state's runs didn't search the filling of the open d or f shell, so a state of lower energy, perhaps with a gap, may have been missed."]}, "notes": ["VASP calculated the vibrations at Γ from displacements in rVV10, for the relaxed crystal, in its magnetic order."], "structure": {"cell": {"a": 5.09, "b": 9.076, "c": 5.147, "beta": 108.8}, "sites": [["Li", "2a", 0, 0, 0], ["Li", "2d", 0, 0.5, 0.5], ["Li", "4g", 0, 0.3411, 0], ["Ir", "4h", 0, 0.1691, 0.5], ["O", "4i", 0.2317, 0, 0.733], ["O", "8j", 0.2503, 0.1694, 0.2572]], "relaxed_in": "rVV10", "starting_structure": "a calculated one from the Open Quantum Materials Database"}, "values": {"lowest_optical_vibration_at_Γ_in_cm⁻¹": 67, "highest_vibration_at_Γ_without_the_longitudinal_shift_in_cm⁻¹": 575}, "notes_on_the_results": {"notes": ["Optical vibrations at Γ in cm⁻¹, each with the element that has the largest share of its kinetic energy: 67 (82% Ir), 153 (92% Ir), 163 (96% Li), 169 (82% Ir), 183 (94% Li), 218 (86% Li), 254 (88% O), 257 (96% O), 267 (94% Li), 271 (60% O), 301 (55% Li), 302 (94% Li), 304 (96% Li), 308 (91% O), 320 (98% Li), 323 (66% Li), 329 (75% O), 354 (92% Li), 369 (96% O), 372 (80% Li), 406 (89% Li), 424 (92% O), 462 (91% O), 465 (81% O), 472 (71% O), 473 (86% O), 486 (84% O), 490 (95% O), 503 (98% O), 503 (100% O), 514 (98% O), 515 (58% O), 575 (100% O).", "Each element's frequency in cm⁻¹, if one of its atoms moved in every primitive cell, all in step, with the other atoms held, as a root mean square over sites and directions: Li 310, Ir 207 and O 420. The root mean square of all the frequencies at Γ, with the three acoustic ones as zero, is 357 cm⁻¹."]}, "run_times": {"this_calculation": ["VASP, rVV10 forces in one displaced cell for Γ phonons, 20 runs (12 atoms, 900 k-points, spin-polarised): 8.2 to 45 min each on 16 vCPUs, summing to 9.2 h."]}}